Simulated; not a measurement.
{"formula": "BaNb4O11", "space_group": "P6_322", "property": "surface energy and band edges", "of": {"face": "(1 0 -1 0)", "termination": "half a plane of Nb2O2, with 2 O at 0.39 Å and 2 O at 1.32 Å beneath it as cut"}, "method": {"name": "r²SCAN on a slab, with HSE06 for the band edges that are marked so", "program": "dft", "known_error": "In our tests on ten faces, ionisation energies were on average 0.4 eV off in HSE06 and 0.8 in r²SCAN, and up to 1.1 and 1.7 too low (MgO), and seven faces' affinities 0.3 and 0.4 eV off on average, and up to 0.9 and 1.2; the surface energy is untested."}, "notes": ["The band edges are the crystal's own, and leave out the face's states in the gap.", "The cut leaves half of one plane on each side, and a face that ends in a whole plane can have very different values.", "The cut breaks 10.1 Nb–O (1.96 to 2.09 Å) and 5.1 Ba–O (2.61 Å) bonds per nm², for the two new faces together.", "The slab is bare and stoichiometric. A learned potential (PET-OMat) chose its cut and starting positions, from which r²SCAN relaxed it, with its middle held. A reconstruction may have been missed.", "The remaining notes are on the crystal's structure and ground state.", "In a wide-gap oxide of Ti, V, Nb, Ta, Mo or W, the gap in r²SCAN is typically 0 to 15% below the measured edge of absorption, by our tests."], "caution": "Some of these results are doubtful; see the notes after them.", "structure": {"cell": {"a": 6.335, "c": 12.458}, "sites": [["Ba", "2c", "1/3", "2/3", 0.25], ["Nb", "2d", "1/3", "2/3", 0.75], ["Nb", "6g", 0.6474, 0, 0], ["O", "4f", "1/3", "2/3", 0.0329], ["O", "6g", 0.2405, 0, 0], ["O", "12i", 0.0716, 0.437, 0.6519]], "relaxed_in": "r²SCAN", "starting_structure": "a calculated one from the Materials Project", "slab": {"atoms": 96, "thickness_A": 16.5, "surface_cell": {"a": 6.34, "b": 12.46, "gamma": 90.0}}}, "values": {"surface_energy_J_per_m2": 0.73, "ionisation_energy_eV": 8.41, "electron_affinity_eV": 5.24, "ionisation_energy_hse06_eV": 9.21, "electron_affinity_hse06_eV": 5.08, "gap_at_face_eV": 2.92, "filled_surface_states_above_valence_top_eV": 0.26, "tensile_surface_stress_averaged_over_directions_N_per_m": -0.4, "outer_atoms_move_out_from_slab_middle_A": {"Nb": -0.36, "O": 0.95}}, "ground_state": {"method": "r²SCAN", "program": "dft", "energy_above_hull_meV_per_atom": 22, "magnetic_order": "none"}, "notes_on_the_results": {"notes": ["Relaxing forms new Nb–O bonds of 1.73 Å in place of severed ones.", "It moves O atoms by up to 2.8 Å, so the values are of a face that has rearranged, and may no longer end as it was cut.", "The surface energy isn't converged with thickness: a thinner slab gives 0.87 J/m².", "Another cut of this face, which the learned potential puts about as low or lower, wasn't calculated to the end or failed a check."]}, "run_times": {"this_property": ["The learned potential PET-OMat, first guess at the structure, which DFT may not use (32 atoms): 12 s on 4 vCPUs (AMD EPYC).", "The learned potential PET-OMat, screening and relaxations of candidate slabs, 5 runs: from 3.4 min (at most 128 atoms, 1 face) to 11 min (at most 128 atoms, 9 faces) on 16 vCPUs, summing to 35 min.", "r²SCAN single point, 12 runs: from 18 s (96 atoms, 2 k-points, cell with vacuum) to 7.4 min (128 atoms, 36 k-points, cell with vacuum) on 16 vCPUs (AMD EPYC), summing to 24 min.", "r²SCAN single point, 3 runs: from 35 s (64 atoms, 2 k-points, cell with vacuum) to 68 s (32 atoms, 48 k-points) on 4 vCPUs (AMD EPYC), summing to 2.5 min.", "r²SCAN single point, 2 runs (32 atoms): 21 s (32 k-points) and 35 s (40 k-points) on 4 vCPUs.", "r²SCAN single point, 2 runs (128 atoms, 4 k-points, cell with vacuum): 81 to 87 s each on 16 vCPUs (AMD EPYC).", "r²SCAN relaxation in a fixed cell, 5 runs (cell with vacuum): from 46 s (64 atoms, 6 k-points, 7 steps) to 3.5 min (192 atoms, 4 k-points, 9 steps) on 16 vCPUs (AMD EPYC), summing to 8.7 min.", "r²SCAN single point with band energies, 3 runs (cell with vacuum): from 1.7 min (96 atoms, 8 k-points, bands at 14 k-points) to 5.1 min (160 atoms, 8 k-points, bands at 14 k-points) on 16 vCPUs (AMD EPYC), summing to 12 min.", "r²SCAN single point with band energies, 2 runs (32 atoms, bands at 1 k-point): 18 s (18 k-points) and 21 s (32 k-points) on 4 vCPUs (AMD EPYC).", "HSE06 single point with band energies (32 atoms, 18 k-points, bands at 2 k-points): 55 s on 16 vCPUs (AMD EPYC).", "HSE06 single point, 2 runs (2 k-points, cell with vacuum): 48 s (64 atoms) and 2.0 min (96 atoms) on 16 vCPUs (AMD EPYC).", "r²SCAN relaxation in a fixed cell, 2 runs (128 atoms, 4 k-points, cell with vacuum): 2.4 min (8 steps) and 2.7 min (9 steps) on 16 vCPUs (AMD EPYC).", "Together these used 25 vCPU-hours.", "These runs were for 6 cuts of its faces together."]}}